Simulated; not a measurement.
{"title": "The resistivity that dilute Rh adds to Al3Sc", "method": "Plane-wave PAW DFT in our DFT code, at 570 eV with a Fermi–Dirac smearing of 0.1 eV. In a small cell of 64 sites, r²SCAN relaxed each defect from one or more shaken starts with no symmetry, and the lowest end was searched for lower electronic and magnetic states in each functional but LAK, which is run without spin, and only where r²SCAN finds no moment. A moment that gains under 0.01 eV is dropped. That form, and up to two within 0.2 eV of it, were then relaxed with their symmetry held in a large cell of 216 sites at the crystal's own lattice, which chose between them. The resistivity is that of a lone defect in the infinite metal, to all orders in the large cell's self-consistent potential (on 4×4×4 k-points), and is averaged over its equivalent sites and orientations. One at.% is one defect for each 100 of the crystal's atoms. PBEsol, RPBE and LAK take the same structure, scaled to their own volume of the crystal. It's the cold, dilute limit, with no phonons, clusters or Kondo effect, and with no spin–orbit coupling unless that is named.", "our tests": "In our r²SCAN tests on about ten symmetric defects in six good metals, a denser mesh or a smearing of 0.04 eV changed the resistivity by at most 2%, and a cell of half the size by at most 4% (or 5% for one very weak scatterer). On 28 impurities' places, about twice as many fresh starts of the same kinds found nothing lower by more than about 0.01 eV, but other kinds of start often did. The functionals' spread is no bound on the error. Where H, B, C, N, O, F, P, S, Cl or Ar stands for a host atom, it was also searched from farther off that site. That found a lower form or pair at about one site in five, as their records say. Other guests had that search only in a few roomy hosts. About 600 of the searched sites also had a wider search in VASP, which led to a still lower form or pair at about 4% of them, so some of the rest probably have one too.", "lab check": "This method passed its lab check on elemental metals. The main method differed from the measured residual resistivities of 67 solutes and vacancies, in 12 elemental metals, by 30% on average, where our limit for passing is 35%. The 6 vacancies were off by a factor of 1.6 on average (5 too high), and the 12 solutes in cobalt by a factor of 1.6 on average (11 too low). The worst was a magnetic solute, too low by a factor of 4.9 in r²SCAN, but within a quarter in three other functionals. The main method differed from 6 less certain values, among them Ru's only two, by a factor of 2.3 on average. We found no measurement for Rh, Ir or a compound.", "host": {"formula": "Al3Sc", "structure": "L12", "space group": "Pm-3m (221)", "a, b and c in r²SCAN, Å": [4.087, 4.087, 4.087]}, "defects": [{"defect": "Rh bound to a vacancy on the Sc site", "the added resistivity in the dilute limit, in µΩ·cm per at.%, as a mean over directions": {"r²SCAN": 27.7, "PBEsol": 27.7, "RPBE": 26.8, "LAK": 27.5}, "the methods' range, as % of their mean": 3, "that resistivity from the small cell, in r²SCAN": {"relaxed": 27.4, "with the host's atoms left on their sites": 26.6}, "the relaxed defect, in r²SCAN": {"nearest atoms' distances from it, Å (and those of their sites in the perfect crystal)": ["4 Al at 2.48 (2.46)", "4 Al at 2.85 (2.97)"], "largest move of a host atom, Å": 0.13, "distance from the site's middle, Å": 0.67, "swelling of the crystal at a fixed number of sites, Å³, from the stress": -4.4, "Bader charge, e": -2.86, "host atoms' median Bader charges, e": {"Sc": 1.26, "Al": -0.42}}, "search": {"starts": 1}}, {"defect": "Rh on the Al site", "the added resistivity in the dilute limit, in µΩ·cm per at.%, as a mean over directions": {"r²SCAN": 20.1, "PBEsol": 19.7, "RPBE": 18.8, "LAK": 20.5}, "the methods' range, as % of their mean": 9, "that resistivity from the small cell, in r²SCAN": {"relaxed": 20.6, "with the host's atoms left on their sites": 23.2}, "the relaxed defect, in r²SCAN": {"nearest atoms' distances from it, Å (and those of their sites in the perfect crystal)": ["8 Al at 2.76 (2.89)", "4 Sc at 2.95 (2.89)"], "largest move of a host atom, Å": 0.13, "swelling of the crystal at a fixed number of sites, Å³, from the stress": -3.1, "Bader charge, e": -2.33, "host atoms' median Bader charges, e": {"Sc": 1.26, "Al": -0.42}}, "search": {"starts": 1}}], "where it sits": {"about": "Each place's energy over the lowest one's, in eV, with any host atom that it replaces returned to the crystal. Vibrations are left out, and this doesn't say how much dissolves. The energies depend on the host's chemical potentials, and are given at the two outer bounds, where one of its own point defects costs nothing. A compound that forms a second phase first can stop an eV or more short of either. A functional is left out if those defects lack it, or if in it they would form by themselves. A place that is lowest at both bounds is lowest at any composition, and otherwise these don't settle it.", "at the bound that is rich in Al": {"bound to a vacancy on the Sc site": {"r²SCAN": 0.0, "PBEsol": 0.0, "RPBE": 0.0}, "on the Al site": {"r²SCAN": 0.32, "PBEsol": 0.38, "RPBE": 0.25}}, "at the bound that is rich in Sc": {"bound to a vacancy on the Sc site": {"r²SCAN": 3.14, "PBEsol": 3.0, "RPBE": 2.72}, "on the Al site": {"r²SCAN": 0.0, "PBEsol": 0.0, "RPBE": 0.0}}, "halfway between those": {"bound to a vacancy on the Sc site": {"r²SCAN": 1.41, "PBEsol": 1.31, "RPBE": 1.24}, "on the Al site": {"r²SCAN": 0.0, "PBEsol": 0.0, "RPBE": 0.0}}}, "series": ["The resistivity of Rh in place of an atom in conductors for wiring", "The resistivity of foreign atoms on the Sc site of Al3Sc", "The resistivity of foreign atoms on the Al site of Al3Sc"], "structures, in r²SCAN": {"crystal": {"primitive vectors, Å": [[4.0871, 0.0, 0.0], [0.0, 4.0871, 0.0], [0.0, 0.0, 4.0871]], "atoms, Å": ["Sc 0 0 0", "Al 0 2.0435 2.0435", "Al 2.0435 0 2.0435", "Al 2.0435 2.0435 0"], "supercell, in primitive vectors": [[3, 0, 3], [0, 3, 3], [-3, 0, 3]]}, "Rh bound to a vacancy on the Sc site": {"place in the crystal, Å": [0.0, 0.0, 0.0], "nearest atoms, from there": ["Rh 0 0.672 0", "Al 1.955 -0.001 1.955", "Al 1.955 -0.001 -1.955", "Al -1.955 -0.001 -1.955", "Al -1.955 -0.001 1.955", "Al -1.977 -2.009 0", "Al 0 -2.009 -1.977", "Al 0 -2.009 1.977", "Al 1.977 -2.009 0", "Al 0 2.063 2.059", "Al 2.059 2.063 0", "Al 0 2.063 -2.059", "Al -2.059 2.063 0", "Sc 4.107 -0.001 0", "Sc 0 -0.001 4.107", "Sc 0 -0.001 -4.107", "Sc -4.107 -0.001 0", "Sc 0 4.116 0", "Sc 0 -4.125 0", "Al 4.062 -2.036 -2.027", "Al -4.062 -2.036 2.027", "Al -2.027 -2.036 4.062", "Al 2.027 -2.036 -4.062", "Al 2.027 -2.036 4.062", "Al 4.062 -2.036 2.027", "Al -4.062 -2.036 -2.027", "Al -2.027 -2.036 -4.062"]}, "Rh on the Al site": {"place in the crystal, Å": [0.0, 2.044, 2.044], "nearest atoms, from there": ["Rh 0 0 0", "Al -1.951 0 1.959", "Al 1.951 -1.959 0", "Al 1.951 0 -1.959", "Al 1.951 0 1.959", "Al 1.951 1.959 0", "Al -1.951 -1.959 0", "Al -1.951 0 -1.959", "Al -1.951 1.959 0", "Sc 0 -2.088 -2.088", "Sc 0 -2.088 2.088", "Sc 0 2.088 2.088", "Sc 0 2.088 -2.088", "Al 4.087 0 0", "Al -4.087 0 0", "Al 0 0 4.088", "Al 0 0 -4.088", "Al 0 4.088 0", "Al 0 -4.088 0", "Sc 4.074 -2.037 -2.037", "Sc 4.074 2.037 -2.037", "Sc 4.074 2.037 2.037", "Sc -4.074 -2.037 2.037", "Sc 4.074 -2.037 2.037", "Sc -4.074 -2.037 -2.037", "Sc -4.074 2.037 -2.037", "Sc -4.074 2.037 2.037"]}}, "run_times": ["r²SCAN relaxation of the perfect crystal in our DFT code (4 atoms): 6 s on 8 vCPUs (AMD EPYC).", "r²SCAN relaxations from several starts, without symmetry, in our DFT code, 2 runs (64 atoms): 353 to 380 s each on 16 vCPUs (Intel Xeon, Intel Xeon 6975P-C).", "r²SCAN search for lower electronic states in our DFT code, 2 runs (64 atoms): 247 to 271 s each on 16 vCPUs (Intel Xeon).", "PBEsol stresses of the perfect crystal, for its volume, in our DFT code (4 atoms): 9 s on 8 vCPUs (AMD EPYC).", "PBEsol search for lower electronic states in our DFT code, 2 runs (64 atoms): 92 to 169 s each on 16 vCPUs (Intel Xeon, Intel Xeon Platinum 8488C).", "RPBE stresses of the perfect crystal, for its volume, in our DFT code (4 atoms): 8 s on 8 vCPUs (AMD EPYC).", "RPBE search for lower electronic states in our DFT code, 2 runs (64 atoms): 61 to 220 s each on 16 vCPUs (AMD EPYC, Intel Xeon Platinum 8488C).", "r²SCAN relaxation in our DFT code, 2 runs (216 atoms): 116 to 207 s each on 16 vCPUs (Intel Xeon, Intel Xeon 6975P-C).", "r²SCAN residual resistivity in our DFT code, 6 runs (64 to 216 atoms): 53 to 789 s each on 16 vCPUs (Intel Xeon, Intel Xeon 6975P-C, Intel Xeon Platinum 8375C, Intel Xeon Platinum 8488C).", "PBEsol residual resistivity in our DFT code, 2 runs (216 atoms): 372 to 709 s each on 16 vCPUs (AMD EPYC, Intel Xeon).", "RPBE residual resistivity in our DFT code, 2 runs (216 atoms): 438 to 687 s each on 16 vCPUs (Intel Xeon 6975P-C, Intel Xeon Platinum 8375C).", "LAK stresses of the perfect crystal, for its volume, in our DFT code (4 atoms): 9 s on 8 vCPUs (AMD EPYC).", "LAK residual resistivity in our DFT code, in which at least one calculation stopped for want of memory: 382 s on 16 vCPUs (Intel Xeon 6975P-C).", "LAK residual resistivity in our DFT code (216 atoms): 27 s on one H100.", "r²SCAN single point on the perfect supercell in our DFT code, 2 runs (64 to 216 atoms): 6 to 18 s each on 16 vCPUs (AMD EPYC).", "PBEsol single point on the perfect supercell in our DFT code (216 atoms): 18 s on 16 vCPUs (AMD EPYC).", "RPBE single point on the perfect supercell in our DFT code (216 atoms): 18 s on 16 vCPUs (AMD EPYC).", "r²SCAN stresses of the perfect crystal, for its volume, in our DFT code (4 atoms): 10 s on 8 vCPUs (AMD EPYC).", "LAK residual resistivity in our DFT code (216 atoms): 214 s on 16 vCPUs (AMD EPYC 9R45)."]}